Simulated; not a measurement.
{"formula": "Ag3HfBr8", "space_group": "C222", "property": "magnetic ground state among collinear orders", "method": {"name": "r²SCAN+rVV10", "program": "dft", "known_error": "On oxides and halides that come out as metals without a U in our tests, it told rightly whether a magnet has a net moment or is an antiferromagnet in 25 of 44, and gave moments to 32 of 38 that have no magnetic order. Its competing phases and elements may have used any of our builds. Put on one zero, their energies agreed within 0.13 meV per atom in nine of ten, but about one magnetic run in fifty ended in another state."}, "notes": ["The moments are spins alone, and a site's is that within a sphere whose radius is about 0.4 of its atom's shortest bond.", "A label such as Ag1 counts that element's sites, in the structure's order.", "The values with spin–orbit coupling rest on a further run, with no atom moved and the spins started along c. All the others leave it out.", "Without a U, r²SCAN+rVV10 can turn an insulating oxide or halide with moments into a metal.", "r²SCAN+rVV10 can give a metal moments that are too large, or that the real one lacks, and can choose the wrong order."], "caution": "Some of these results are doubtful; see the notes after them.", "values": {"magnetic_order": "ferromagnetic", "kind_of_order_is_decided_in_this_method": false, "net_moment_μB_per_formula_unit": 0.33, "magnetisation_T": 0.011, "site_moments_μB": {"Ag1": 0.11, "Br1": 0.05}, "spin_polarisation_at_fermi_level_percent": -37, "with_spin_orbit": {"net_spin_moment_μB_per_formula_unit": 0.26}, "without_it_on_the_same_k_points": {"net_spin_moment_μB_per_formula_unit": 0.27}, "list_of_orders": [{"order": "parallel spins", "energy_meV_per_magnetic_atom": 0}, {"order": "no moments", "energy_meV_per_magnetic_atom": 3.0}]}, "structure": {"cell": {"a": 7.55, "b": 11.301, "c": 7.976}, "sites": [["Ag", "2a", 0, 0, 0], ["Ag", "4k", 0.25, 0.25, 0.7621], ["Hf", "2d", 0, 0, 0.5], ["Br", "4g", 0, 0.2361, 0], ["Br", "4h", 0, 0.2337, 0.5], ["Br", "8l", 0.2509, -0.005, 0.7255]], "relaxed_in": "r²SCAN+rVV10", "starting_structure": "a calculated one from the Alexandria database"}, "ground_state": {"method": "r²SCAN+rVV10", "program": "dft", "energy_above_hull_meV_per_atom": 29}, "notes_on_the_results": {"notes": ["By their coarse meshes of k-points, the list's energies can be several meV off.", "The polarisation is averaged over about 0.1 eV, and is negative since it favours the minority spin.", "The magnetic order is undecided, since a rougher run with opposed spins, which are slight within the atomic spheres, ended near or below parallel spins and wasn't followed up. The values are for the lowest of the other states.", "No state is clearly lower than this one, of those found from seven collinear starts. The list's distances and energies, per magnetic atom, are from rougher runs with fewer k-points, on the structure relaxed from parallel spins. With the full k-points, and relaxed only where that promised a gain, the best other state lies 5.4 meV per magnetic atom higher. One rougher run, whose opposed spins are slight within the atomic spheres, ended 0.2 meV per magnetic atom above parallel spins, and isn't counted among the other states. So parallel spins may lead by less or not at all. The atoms that count as magnetic here are 1/3 of the Ag.", "The ground state's Fermi level lies about 0.6 eV below a gap of about 1.8 eV, with 1 hole between them for every 12 atoms."]}}